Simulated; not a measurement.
{"fragment": "Ru(Me-amd)(CO)", "formula": "RuC5H9N2O", "abbreviations": {"Me-amd": "N,N'-dimethylacetamidinate, C4H9N2"}, "face": "CsCl-type RuSi(110)", "about": "Part of a network of reactions for the thermal atomic layer deposition of RuSi on itself. The slab was cut from the crystal at rev-vdW-DF2's lattice (a = 2.931 Å), and is 6.3 Å thick, with its lowest 50% of atoms held and Ru and Si outermost. In rev-vdW-DF2 it had the lowest surface energy of 8 endings of 5 low-index faces that aren't polar, each in its smallest cell, at chemical potentials midway between those of the film's equilibria with its two neighbouring solids. In rev-vdW-DF2's tests of this slab with Cl, CO and an adatom, a finer k-mesh than the energies' moved an energy of adsorption by up to 0.03 eV (1.5%), a wider cell (where the site was the same) by 0.02 eV (1.1%), and more held layers by 0.04 eV (2.2%), where the percentages are of those energies' mean size. The film is taken to be this form of the crystal, though it may grow in another, or be amorphous.", "method": "Plane-wave PAW DFT. rev-vdW-DF2 made the structures and vibrations, from starts that learned potentials proposed, and r²SCAN+rVV10, optB88-vdW and RPBE are single points on those structures. optB88-vdW is close kin to rev-vdW-DF2, so their agreement shows little, and RPBE has no dispersion, so it binds large fragments too weakly. A star marks what is adsorbed. Each fragment is alone in its cell on a clean face, where a film that grows is crowded and rough. Energies are electronic, with no zero-point energy unless they say so. The slab is Ru32Si32, with its lowest 32 atoms held, in a cell of 0.97 nm² by 25 Å, with a dipole correction. Its k-mesh is 2×2 shifted for structures and 3×3 for energies, which are extrapolated from a Gaussian smearing of 0.2 eV. Each energy had a search for lower electronic states. rev-vdW-DF2's also tested for a magnet, and the other methods have spin only where it found one. Free molecules and solids were relaxed in rev-vdW-DF2 too, in cells and meshes of their own, and each method has one cutoff for them and the slab. Atoms count as bonded within 1.22 times the sum of their covalent radii plus 0.1 Å, and hollows of different stacking aren't told apart. Wavenumbers are with the slab held still, so by the reduced mass the stretch of a bond to one of its atoms is too low, by up to about half where that atom is much the lighter.", "search": "The learned potential PET-MAD relaxed 112 starts, which were made by docking it at random sites. It then tried 96 changes to the lowest. Another learned potential relaxed 144 more starts. DFT relaxed 5 of the proposed structures.", "known_errors": ["Against 9 binding energies of H, O and small molecules on Ru, Rh and Ir, derived from measurements, the mean absolute error was 0.33 eV (29% of the mean size) in rev-vdW-DF2, 0.49 (43%) in r²SCAN+rVV10, 0.33 (29%) in optB88-vdW and 0.29 (25%) in RPBE. In rev-vdW-DF2, all of them were too strong. RPBE's error is mostly that of NH₃ and two alkanes, which it binds too weakly or not at all. In rev-vdW-DF2, 7 differences between them of over 0.2 eV (0.61 on average) were 25% off, and 100% had the right sign. So rev-vdW-DF2 missed our pass mark (0.2 eV and 25%, with differences under 50% off and 85% right in sign). Trends between faces are barely tested. No measured case had a halogen, a precursor or a large ligand, or was on Mo or a compound.", "In all 26 whole reactions that were checked against tabulated enthalpies (of metal halides, carbonyls and RuO₄), all four methods put the way from the gaseous precursor to the film too far uphill, by a mean 1.6 to 1.9 eV a molecule (47% to 57% of the mean size). Their spread doesn't show this error, and how it's shared among the steps is unknown.", "A random 75 early fragments were searched again, about three times as hard and from another seed. In rev-vdW-DF2 that found a state over 0.1 eV lower (3% of a mean formation energy) in 6 of them, by at most 0.8 eV. The larger ones among them had had about 50 to 65 starts on PET-MAD, where later ones have 112."], "formation_energy_eV": {"reaction": "Ru(solid) + 5 CH4(g) + 2 NH3(g) + H2O(g) → Ru(Me-amd)(CO)* + 9.5 H2(g)", "rev-vdW-DF2": 5.04, "r²SCAN+rVV10": 5.63, "optB88-vdW": 4.8, "RPBE": 7.48, "range": "2.68 eV, 47% of their mean size (0.83 eV without RPBE)", "signs": "agree"}, "in_rev-vdW-DF2": {"bonded": "Ru to 2 Ru and 2 Si; N to 1 Ru (×2)", "bonds_to_the_slab_Å": {"Ru1–Si(s)": [2.29, 2.3], "Ru1–Ru(s)": [2.77, 2.84], "N6–Ru(s)": [2.14], "N12–Ru(s)": [2.19]}, "own_bonds_Å": {"C2–N6": 1.47, "N6–C7": 1.32, "C7–C8": 1.51, "Ru1–N12": 2.14, "C7–N12": 1.39, "N12–C13": 1.48, "Ru1–C17": 1.87, "C17–O18": 1.17}, "bader_charge_e": -0.97, "bader_charges_e": {"Ru1": -0.22, "C2": 0.31, "N6": -1.08, "C7": 0.93, "C8": 0.02, "N12": -1.04, "C13": 0.3, "C17": 0.77, "O18": -1.14}, "work_function_eV": {"clean": 5.14, "with_it": 4.12}, "d_band_centre_of_the_bonded_atoms_when_clean_eV": -1.33, "largest_move_of_a_slab_atom_Å": 0.24, "wavenumbers_cm-1": "51 54 61 105 108 115 129 148 155 185 190 205 232 255 282 359 378 401 456 482 502 516 545 616 796 951 996 1004 1069 1078 1092 1098 1126 1276 1350 1372 1395 1405 1414 1429 1434 1442 1473 1488 1874 2899 2904 2944 2974 2989 2998 3024 3040 3073", "poses_and_their_eV_above_it_on_the_structures_mesh": [["Ru to 2 Ru and 2 Si; N to 1 Ru (×2)", 0.0], ["Ru to 2 Ru and 2 Si; N to 1 Ru; C to 1 Ru", 0.27]], "structure_Å": "Ru1 0.00 0.00 1.66; C2 -3.98 -2.05 2.88; H3 -3.26 -2.78 3.31; H4 -4.64 -2.61 2.21; H5 -4.59 -1.62 3.68; N6 -3.28 -1.02 2.10; C7 -2.59 -0.12 2.79; C8 -2.60 -0.16 4.30; H9 -3.49 0.36 4.70; H10 -2.63 -1.19 4.66; H11 -1.71 0.31 4.72; N12 -1.87 0.90 2.17; C13 -1.74 2.15 2.96; H14 -1.30 1.99 3.95; H15 -1.08 2.83 2.41; H16 -2.73 2.64 3.07; C17 1.34 -0.90 2.61; O18 2.15 -1.43 3.26; Si(s) 0.95 1.26 -0.01; Si(s) -0.82 -1.38 0.00; Ru(s) -1.86 1.21 0.00; Ru(s) 1.78 -1.28 -0.15; Ru(s) -3.36 -1.24 -0.03"}, "run_times": ["a search for a fragment's poses with the learned potential PET-MAD (82 atoms): 1,096 s on 16 vCPUs (Intel Xeon).", "relaxations with a learned potential, and not DFT (82 atoms): 13 s on one shared H100.", "rev-vdW-DF2 relaxation of a slab, 6 runs (64 to 82 atoms): 22 to 698 s each on 16 vCPUs (AMD EPYC, Intel Xeon).", "rev-vdW-DF2 single point on a slab, with a search for lower electronic states, 3 runs (64 to 82 atoms): 13 to 372 s each on 16 vCPUs (AMD EPYC, Intel Xeon).", "r²SCAN+rVV10 single point on a slab, with a search for lower electronic states, 2 runs (64 to 82 atoms): 79 to 332 s each on 16 vCPUs (AMD EPYC, Intel Xeon).", "optB88-vdW single point on a slab, with a search for lower electronic states, 2 runs (64 to 82 atoms): 22 to 60 s each on 16 vCPUs (AMD EPYC).", "RPBE single point on a slab, with a search for lower electronic states, 2 runs (64 to 82 atoms): 19 to 33 s each on 16 vCPUs (AMD EPYC).", "rev-vdW-DF2 force constants of an adsorbate by finite differences in the DFT code, 3 runs (82 atoms): 373 to 1,332 s each on 16 vCPUs (AMD EPYC, Intel Xeon)."]}